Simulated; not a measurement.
{"formula": "NaSbO3", "space_group": "Fd-3m", "property": "orbital make-up of the electronic states", "method": {"name": "r²SCAN, with Löwdin's projections of the states", "program": "our DFT code", "known_error": "In our tests on 61 crystals, our DFT code and VASP agreed within 0.05 eV on a centre and 1 point on a share nine times in ten, but another choice of orbitals often changes a share by 10 to 60% of itself, and typically moves a centre by 0.1 eV, or by 0.3 for an early metal's d and 0.7 for a metal's p."}, "notes": ["Our DFT code projects the states on free atoms' orbitals, made orthogonal by Löwdin's method, and our own script averages over energy, so counts and shares are approximate.", "A shell's centre is the mean energy of the middle 80% of its filled states, over all its element's atoms, and its marks are the means around their 10% and 90% points. Its count includes its share of the bonds, so a formally empty shell has one too.", "What a shell has below the lowest energy that is counted, as in the 2s bands of N, O and F, is left out, so its count can be short.", "Energies are from the valence-band top, and states are counted down to −12 eV, or −17 for Sb 5s. A shell may have gaps between its marks, so its centre is a mean and needn't be a level. Weight in a distant band can pull a mark far out, and the centre too.", "The shares of the highest filled and the lowest empty state are means over any states that are degenerate with them. Those within 0.3 eV can differ, since a flatter band nearby can outweigh that state.", "These states are calculated without spin–orbit coupling, which would split Sb 5p.", "The remaining notes are on the crystal's structure and ground state.", "A real form can lie above another if it is made at high pressure or temperature. DFT can also misrank two forms, as r²SCAN puts rutile above anatase, and hcp Co above bcc.", "The gap in r²SCAN is typically 20 to 30% too narrow, by our tests."], "caution": "Some of these results are doubtful; see the notes after them.", "values": {"filled_shells": {"Sb 5s": {"electrons_per_atom": 0.7, "centre_eV": -7.98, "lower_mark_eV": -9.1, "upper_mark_eV": -5.0}, "Sb 5p": {"electrons_per_atom": 1.1, "centre_eV": -4.51, "lower_mark_eV": -6.8, "upper_mark_eV": -2.3}, "O 2p": {"electrons_per_atom": 5.1, "centre_eV": -2.15, "lower_mark_eV": -5.7, "upper_mark_eV": -0.5}}, "shares_within_0.3_eV_of_the_valence_band_top_percent": {"O 2p": 98, "the rest": 1}, "shares_within_0.3_eV_of_the_conduction_band_bottom_percent": {"Sb 5s": 27, "O 2p": 17, "the rest": 55}, "shares_of_the_highest_filled_state_percent": {"O 2p": 99, "the rest": 1}, "shares_of_the_lowest_empty_state_percent": {"Sb 5s": 27, "O 2p": 14, "the rest": 58}}, "structure": {"origin_choice": 2, "cell": {"a": 10.261}, "sites": [["Na", "16c", 0, 0, 0], ["Sb", "16d", 0.5, 0.5, 0.5], ["O", "48f", 0.4236, 0.125, 0.125]], "relaxed_in": "r²SCAN", "starting_structure": "a calculated one from the Materials Project"}, "ground_state": {"method": "r²SCAN", "program": "our DFT code", "energy_above_hull_meV_per_atom": 40, "magnetic_order": "none"}, "notes_on_the_results": {"notes": ["The rest of the states lies in shells that aren't named, such as most elements' outer s, or in no orbital, as between the atoms. At the conduction-band bottom it is so large that the named shells are a poor description. Most metals' empty p shells aren't projected on, so their neighbours' counts and shares take in part of that weight.", "The remaining notes are on the crystal's structure and ground state.", "The crystal lies 40 meV per atom above another structure of this formula, a measured one (COD 9005220) in space group R-3."]}, "run_times": {"this_property": ["Our DFT code, r²SCAN single point with density of states (20 atoms, 5×5×5 k-mesh, 10×10×10 k-mesh for the density of states): 11 s on 16 vCPUs (AMD EPYC)."]}}